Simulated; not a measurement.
{"step": "SiH3Cl* → SiH2Cl* + H*", "covered_by": "Cl*, 7 in the cell, or 7.2 a nm²", "face": "CsCl-type RuSi(110)", "about": "Part of a network of reactions for the thermal atomic layer deposition of RuSi on itself. The slab was cut from the crystal at rev-vdW-DF2's lattice (a = 2.931 Å), and is 6.3 Å thick, with its lowest 50% of atoms held and Ru and Si outermost. In rev-vdW-DF2 it had the lowest surface energy of 8 endings of 5 low-index faces that aren't polar, each in its smallest cell, at chemical potentials midway between those of the film's equilibria with its two neighbouring solids. In rev-vdW-DF2's tests of this slab with Cl, CO and an adatom, a finer k-mesh than the energies' moved an energy of adsorption by up to 0.03 eV (1.5%), a wider cell (where the site was the same) by 0.02 eV (1.1%), and more held layers by 0.04 eV (2.2%), where the percentages are of those energies' mean size. The film is taken to be this form of the crystal, though it may grow in another, or be amorphous.", "method": "Plane-wave PAW DFT in our DFT code. rev-vdW-DF2 made the structures and vibrations, from starts that learned potentials proposed, and r²SCAN+rVV10, optB88-vdW and RPBE are single points on those structures. optB88-vdW is close kin to rev-vdW-DF2, so their agreement shows little. RPBE has no dispersion, so it binds large fragments too weakly, to the slab and to each other. A star marks what is adsorbed. Energies are electronic, with no zero-point energy unless they say so. PET-MAD ran with D3 dispersion. The slab is Ru32Si32, with its lowest 32 atoms held, in a cell of 0.97 nm² by 22.5 Å, with a dipole correction. Its k-mesh is 2×2 shifted for structures and 3×3 for energies, which are extrapolated from a Gaussian smearing of 0.2 eV. Each energy had a search for lower electronic states. rev-vdW-DF2's also tested for a magnet, and the other methods have spin only where it found one. In a bond or a structure the slab's atoms are marked (s) and the layer's (l), and z is from the slab's highest atom under the layer alone. Atoms count as bonded within 1.22 times the sum of their covalent radii plus 0.1 Å, and hollows of different stacking aren't told apart. Wavenumbers are with the slab held still, so by the reduced mass the stretch of a bond to one of its atoms is too low, by up to about half where that atom is much the lighter. The layer is held still too, so the stretch of a heavy atom's bond to one of its light atoms can be several times too low. The layer's copies are spectators, and whatever the equation names is added to them. Every structure has that same count, which stay whole on the slab but are arranged anew, and its energy is taken against the layer alone, as its own search arranged it, which needn't be the lowest way. What is added can squeeze the spectators into the rest of a small cell, which can cost more than on a wide face at this coverage. Only a metal atom that is added, bare or in a complex, may bond to spectators, and not if one of its ligands is their like. Any other bond to one counts as another species, and so as another step. Whether such a layer would form, or last at a process's temperature, isn't tested here. Each reactant and product is at its lowest found, in a cell of its own with the whole layer. But SiH3Cl* was sought by landing the free molecule, so a lower form may lie behind a barrier. A path may pass through such a form, and the values still count from the given one.", "the_layer_alone_in_rev-vdW-DF2": {"copies_by_their_bonds": {"Cl to 1 Ru and 1 Si": 4, "Cl to 1 Ru": 1, "Cl to 2 Ru and 1 Si": 1, "Cl to 1 Si": 1}}, "search": "The learned potential PET-MAD began 18 scans and 40 guesses with the bonds half made, tried tops in 64 further arrangements of the spectators, and refined the lowest. DFT tried 3 of its lowest paths, and a lower one may exist. Moves between sites, of the spectators too, are taken to be faster than the step.", "known_errors": ["Against 15 barriers of small molecules on Ru, Rh, Ir and NiAl, derived from measurements (three are those of functionals that match molecular beams, one of them RPBE), the mean absolute error was 0.41 eV (46% of the mean size) in rev-vdW-DF2, 0.50 (55%) in r²SCAN+rVV10, 0.35 (39%) in optB88-vdW and 0.16 (18%) in RPBE. On average rev-vdW-DF2 put the 7 from the gas 0.56 eV (77%) too low, the 5 splittings on the surface 0.29 eV (31%) too low and the 3 recombinations 0.28 eV (22%) too high. In rev-vdW-DF2, 29 differences between them of over 0.2 eV (0.87 on average) were 58% off, and 86% had the right sign. So rev-vdW-DF2 missed our pass mark (0.2 eV and 25%, with differences under 50% off and 85% right in sign). RPBE met it. Trends between faces are barely tested. No measured case had a halogen, a precursor or a large ligand, or was on Mo or a silicide.", "That check is of clean faces. Among spectators only two values were checked, water's binding among O on Ru and CO's barrier to burning among O on Rh (with 0.44 of a layer, against the measured 0.5), and the mean absolute error was 0.18 eV (20% of the mean size) in rev-vdW-DF2, 0.33 (37%) in r²SCAN+rVV10, 0.18 (21%) in optB88-vdW and 0.27 (30%) in RPBE. These are too few for a pass.", "A lower arrangement may exist. A fragment that is no step's reactant has seldom had such a start.", "Of 161 random states and tops on covered faces, a search twice as long from another seed found one lower by over 0.1 eV for 29 (18%), by 1.12 eV at most, and only a higher one for 25. It found one for 1 of the 2 that had none.", "In 14 random cases with no spin in the narrower cells, VASP's r²SCAN+rVV10 gave the saddles' heights over their two ends within 0.008 eV of this program's on average (1.0% of their mean size), and 0.04 eV at worst."], "outcome": "The top is a saddle that was converged on DFT's forces, with a negative curvature along its mode. DFT relaxations from its two sides gave the structures before and after it. Those could stop at 0.05 eV/Å, so either may be a shelf and no true minimum.", "top_above_the_reactants_eV": {"covered": {"rev-vdW-DF2": 0.33, "r²SCAN+rVV10": 0.37, "optB88-vdW": 0.27, "RPBE": 0.33, "range": "0.10 eV, 31% of their mean size (0.10 eV without RPBE)"}, "clean": {"rev-vdW-DF2": 0.33, "r²SCAN+rVV10": 0.42, "optB88-vdW": 0.33, "RPBE": 0.38}}, "top_above_the_free_molecule_eV": {"covered": {"rev-vdW-DF2": -0.55, "r²SCAN+rVV10": -0.55, "optB88-vdW": -0.48, "RPBE": 0.72, "range": "1.27 eV, 221% of their mean size (0.07 eV without RPBE)", "signs": "differ, but only by RPBE's"}, "clean": {"rev-vdW-DF2": -1.35, "r²SCAN+rVV10": -1.47, "optB88-vdW": -1.16, "RPBE": -0.55}}, "top_above_the_products_eV": {"covered": {"rev-vdW-DF2": 0.33, "r²SCAN+rVV10": 0.48, "optB88-vdW": 0.37, "RPBE": 0.49, "range": "0.16 eV, 38% of their mean size (0.15 eV without RPBE)"}, "clean": {"rev-vdW-DF2": 0.34, "r²SCAN+rVV10": 0.39, "optB88-vdW": 0.37, "RPBE": 0.37}}, "reaction_energy_eV": {"covered": {"rev-vdW-DF2": 0.0, "r²SCAN+rVV10": -0.1, "optB88-vdW": -0.1, "RPBE": -0.16, "range": "0.16 eV, of values near zero (0.10 eV without RPBE)", "signs": "too near zero to tell"}, "clean": {"rev-vdW-DF2": -0.01, "r²SCAN+rVV10": 0.03, "optB88-vdW": -0.04, "RPBE": 0.01}}, "rise_of_the_top_from_the_clean_face_eV": {"rev-vdW-DF2": 0.8, "r²SCAN+rVV10": 0.92, "optB88-vdW": 0.69, "RPBE": 1.27, "range": "0.58 eV, 63% of their mean size (0.23 eV without RPBE)", "signs": "agree"}, "entrance": "PET-MAD pressed the molecule through the layer onto the slab and lifted it off in several ways, and DFT relaxed only the highest point of the lowest one or two, with the height of its centre held and springs that keep its bonds from stretching far, which can raise it. A point whose layer then moved by over 0.8 Å is passed over, so the easiest way in may be lower. It lay 4.9 Å from the slab, and at -0.22 eV against the free molecule in rev-vdW-DF2. So no clear barrier over the gas was seen, but the potential may hide one further in. The layer moved by up to 0.3 Å in that relaxation, so a point further in may lie higher.", "rates": {"about": "By transition-state theory, at kT/h over the highest in free energy of the top and the two sides, with no tunnelling, diffusion or count of equivalent paths. Where two fragments meet, a constant is per site, and is to be multiplied by both coverages. The adsorbate's atoms vibrate harmonically on a rigid slab, with imaginary modes and those under 50 cm⁻¹ raised to that, which understates the entropy of what is loosely bound. They leave out the layer's own vibrations and the entropy of its arrangements.", "°C": [200, 300, 400], "forward": {"rev-vdW-DF2_zero_point_change_to_the_top_eV": -0.05, "rev-vdW-DF2_prefactor_over_the_top_at_300_°C_per_s": "7.1e+12", "log10_rate_constant_per_s": {"rev-vdW-DF2": [9.9, 10.4, 10.8], "r²SCAN+rVV10": [9.4, 10.0, 10.5], "optB88-vdW": [10.5, 11.0, 11.3], "RPBE": [9.9, 10.4, 10.8], "range": [1.1, 1.0, 0.8], "range_without_RPBE": [1.1, 1.0, 0.8]}}, "backward": {"rev-vdW-DF2_zero_point_change_to_the_top_eV": -0.03, "rev-vdW-DF2_prefactor_over_the_top_at_300_°C_per_s": "9.7e+12", "log10_rate_constant_per_s": {"rev-vdW-DF2": [9.7, 10.3, 10.8], "r²SCAN+rVV10": [8.2, 9.0, 9.6], "optB88-vdW": [9.3, 10.0, 10.4], "RPBE": [8.1, 8.9, 9.6], "range": [1.6, 1.4, 1.2], "range_without_RPBE": [1.5, 1.3, 1.2]}}, "from_the_gas": {"about": "Of an ideal gas that is trapped at every collision, and then either leaves or takes this step, on 15 sites a nm². It assumes a free way to where the path begins, which may be a ready hole in the layer, so the real chance may be orders of magnitude lower.", "collisions_per_site_and_s_at_10_Pa": [9900.0, 9000.0, 8300.0], "log10_chance_per_collision_if_the_way_in_is_free": {"rev-vdW-DF2": [0.0, -0.1, -0.2], "r²SCAN+rVV10": [0.0, -0.1, -0.2], "optB88-vdW": [0.0, -0.2, -0.6], "RPBE": [-11.8, -10.4, -9.4], "range": [11.8, 10.3, 9.2], "range_without_RPBE": [0.0, 0.1, 0.4]}}}, "in_rev-vdW-DF2": {"apart": {"SiH3Cl*": "Si to 2 Ru; H to 1 Ru (×2)", "H*": "H to 1 Ru and 1 Si", "SiH2Cl*": "Si to 2 Ru and 1 Si; H to 1 Ru"}, "along_the_path": {"before": {"eV_against_the_top_on_the_structures_mesh": -0.36, "parting_Si1–H4_Å": 1.71, "bonded": "Si to 2 Ru; H to 1 Ru (×2)"}, "top": {"eV_against_the_top_on_the_structures_mesh": 0.0, "parting_Si1–H4_Å": 2.56, "bonded": "Si to 2 Ru; H to 1 Ru; H to 1 Ru and 1 Si"}, "after": {"eV_against_the_top_on_the_structures_mesh": -0.05, "parting_Si1–H4_Å": 3.0, "bonded": "Si to 2 Ru; H to 1 Ru; H to 2 Ru and 1 Si"}}, "at_the_top": {"bonds_to_the_slab_Å": {"Si1–Ru(s)": [2.4, 2.59], "H2–Ru(s)": [1.76], "H4–Ru(s)": [1.7], "H4–Si(s)": [1.77]}, "own_bonds_Å": {"Si1–H2": 1.67, "Si1–H3": 1.49, "Si1–Cl5": 2.07}, "bader_charge_e": -0.12, "bader_charges_e": {"Si1": 1.99, "H2": -0.46, "H3": -0.61, "H4": -0.33, "Cl5": -0.71}, "work_function_eV": {"the_layer_alone": 5.92, "with_it": 5.94}, "wavenumbers_cm-1": "240i 65 101 141 224 284 513 529 680 802 821 1254 1489 1598 2181", "to_the_nearest_spectators_Å": ["H4–Cl(l) 2.59", "H4–Cl(l) 2.63", "H2–Cl(l) 2.96"], "structure_Å": "Si1 0.00 0.00 1.40; H2 1.02 1.30 1.14; H3 -1.09 0.68 2.14; H4 -1.78 -1.54 0.40; Cl5 1.02 -1.01 2.90; Ru(s) 0.95 1.32 -0.61; Ru(s) -0.52 -1.12 -0.66; Si(s) -3.46 -0.98 0.26; Cl(l) -3.42 -1.03 2.35; Cl(l) -1.03 -3.69 1.71; Cl(l) 2.67 3.67 1.80"}}, "notes": ["In RPBE the reactant lies above the free molecule at this structure, so barriers and rates from that state mean little there."], "doubts": ["Some of these results are doubtful; see the notes after them."], "notes_on_the_results": {"doubts": ["In rev-vdW-DF2 1 of 2 starts of SiH3Cl* on the clean face didn't stay as they were. The lowest of those became SiH2Cl* + H*, 0.56 eV above the given state, which may be short-lived.", "On PET-MAD 25 of 40 starts of SiH3Cl* on the clean face broke up, so it may split as it lands. Its state is only the lowest that stayed whole.", "The top, with the layer, moves an atom of the slab by about 0.94 Å, so it doesn't simply lie on the face as that was cut."]}, "run_times": ["a search for a fragment's layers with the learned potential PET-MAD (80 atoms): 1,948 s on 16 vCPUs (AMD EPYC).", "anneals by molecular dynamics, and relaxations with a learned potential, and not DFT (71 atoms): 162 s on one shared H100.", "relaxations with a learned potential, and not DFT (71 atoms): 2 s on one shared H100.", "rev-vdW-DF2 relaxation of a slab in our DFT code, 5 runs (71 atoms): 51 to 118 s each on 16 vCPUs (AMD EPYC, Intel Xeon).", "rev-vdW-DF2 single point on a slab in our DFT code, with a search for lower electronic states, 3 runs (71 to 76 atoms): 15 to 210 s each on 16 vCPUs (AMD EPYC).", "a search for a fragment's poses with the learned potential PET-MAD (69 atoms): 256 s on 16 vCPUs (AMD EPYC).", "a search for a step's saddles with the learned potential PET-MAD, 2 runs (69 to 76 atoms): 638 to 1,062 s each on 16 vCPUs (AMD EPYC).", "a search for a fragment's poses among spectators with the learned potential PET-MAD (76 atoms): 719 s on 16 vCPUs (Intel Xeon).", "rev-vdW-DF2 search for a saddle and its ends in our DFT code, with the learned potential PET-MAD choosing the steps (76 atoms): 866 s on 16 vCPUs (AMD EPYC).", "r²SCAN+rVV10 single point on a slab in our DFT code, with a search for lower electronic states, 2 runs (71 to 76 atoms): 78 to 106 s each on 16 vCPUs (AMD EPYC).", "optB88-vdW single point on a slab in our DFT code, with a search for lower electronic states, 2 runs (71 to 76 atoms): 30 to 42 s each on 16 vCPUs (AMD EPYC).", "RPBE single point on a slab in our DFT code, with a search for lower electronic states, 2 runs (71 to 76 atoms): 29 to 32 s each on 16 vCPUs (AMD EPYC).", "rev-vdW-DF2 force constants of an adsorbate by finite differences in our DFT code (76 atoms): 366 s on 16 vCPUs (Intel Xeon)."]}